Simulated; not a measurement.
{"title": "On fluorinated monoclinic HfO₂(-111), with 18.3 F per nm², one Hf atom takes 1 hfac in exchange for the surface's halide", "sort": "ligand exchange", "process": "A model of a step in thermal atomic layer etching. Materials and reagents are varied systematically, so this pair needn't be a known or workable etch.", "surface": "fluorinated monoclinic HfO₂(-111), with 18.3 F per nm². The reacting atom is one of the top Hf atoms, chosen for its bonds to F. As prepared it has 5 F and 3 O as neighbours, of which 1 F is terminal. But the starting surface here is a rebuilt form that a search found, 1.19 eV below the prepared one in r²SCAN+rVV10, in which the Hf atom has already come out onto the surface, 6.3 Å from its site, and has 6 F as neighbours. An O and an F have also traded sites 8 Å from that atom, which gives 0.2 eV of that gain.", "notation": "Each energy is that of its equation's right side less the left, so it's negative where energy is released. What isn't in square brackets is a gas. hfac is hexafluoroacetylacetonate.", "series": [{"series": "On fluorides and fluorinated surfaces, a metal atom takes 1 hfac in exchange for the surface's halide", "what_changes": "the surface", "here": "fluorinated monoclinic HfO₂(-111), with 18.3 F per nm²"}, {"series": "On surfaces of HfO₂ that end in a halide, a metal atom takes 1 hfac in exchange for the surface's halide", "what_changes": "the face or the site", "here": "fluorinated monoclinic HfO₂(-111), with 18.3 F per nm²"}, {"series": "On fluorinated monoclinic HfO₂(-111), with 18.3 F per nm², one Hf atom takes 1 of an anionic ligand in exchange for the surface's halide", "what_changes": "the ligand", "here": "hfac"}, {"series": "On fluorinated monoclinic HfO₂(-111), with 18.3 F per nm², one Hf atom takes one hfac after another", "what_changes": "their number", "here": 1}], "method": {"slab": "The slab was cut from the bulk crystal, with 3 trilayers, of which the lowest is held. Some of the top layer's O were each exchanged for two F, at places that were sought with the learned potential PET-MAD and ranked in r²SCAN+rVV10. That layer is an oxyfluoride, with about a quarter of the F below the surface. Its back has the same ending, which is held too. For this record DFT relaxed all but the 48 held atoms of the slab's 132 (Hf₃₆O₄₈F₄₈), in a periodic cell of 11.87 by 12.09 Å at 114° (1.31 nm²) that is 30 Å high.", "dft": "Plane-wave PAW DFT in our DFT code, with a cutoff of 570 eV (around which the plane waves fade out), the Γ point alone, Gaussian smearing of 0.02 eV and a dipole correction. Each gas is one molecule in a box, at the same cutoff. Structures were converged on r²SCAN+rVV10's own forces, to 0.03 eV/Å unless a doubt says otherwise, by our optimiser, in which a learned potential only chooses the next point. Each energy is then a single point with a search for lower electronic states, magnetic ones included. The values in HSE06-D3(BJ), rev-vdW-DF2, RPBE and ωB97M-V are such single points on r²SCAN+rVV10's structures, and not those methods' own minima or saddles. RPBE has no dispersion term, so can put a state that dispersion binds, as it does a large adsorbed molecule, far too high.", "search": "Each changed surface was searched with the potential PET-MAD-S 1.6, learned from r²SCAN without spin, with D3(BJ) added, in 480 to 816 relaxations from random starts, short hot dynamics, ligands placed anew and hops of anions. Only forms in which every ligand is whole and bonded to the reacting atom, and no other metal atom has moved by over 1.6 Å, were counted. Those counts include a deeper search, from new starts and with more moves of anions, for the starting surface, the surface with 1 hfac on its Hf atom and 1 F fewer and the surface without its Hf atom and 4 F. The prepared surface stays the start unless DFT puts another form over 0.1 eV lower. A further search began from a form of the state before that DFT had relaxed. More starts were then made from these states' forms and their relatives' (with other ligands, or more or fewer, on this slab or a like one), and most were first relaxed and ranked with a second learned potential. Such a start led DFT to the given form of [the starting surface], [the surface with 1 hfac on its Hf atom and 1 F fewer] and [the surface without its Hf atom and 4 F]. This record's counts and times leave out that ranking, and the starts that weren't kept. Molecules' shapes and spins were searched with the learned potential OrbMol-v2. DFT relaxed the lowest one or few of each, and its own lowest is given. A lower form may exist."}, "known_errors": ["This sort missed our check against the temperatures at which chlorosilanes and TiCl₄ begin to etch fluoride powders, which tests only an order. Over 17 cases, the energy of an atom's whole removal from one flat face in r²SCAN+rVV10 put 28 of 38 like pairs (74%) in the measured order, where the mark was 75% and chance gives 50%. Those cases rest on seven slabs, and no other ligand or sort of surface was tested.", "A search with twice the effort and another seed led DFT to a form of one of the changed surfaces over 0.1 eV lower in 11 of 46 repeated cases (by up to 1.33 eV). Those repeats were made without any deeper search. On halides, slabs with 1.5 to 2.1 times the atoms changed 12 cases' energies by 0.076 eV on average (2.1% of their mean size), and by at most 0.22. VASP, on the same structures and where it found the same total moments, changed 26 cases' energies by 0.035 eV on average (1.3% of their mean size), and by at most 0.18. A finer k-mesh changed 24 cases' energies by 0.007 eV on average (0.2% of their mean size), and by at most 0.08.", "With two or more ligands on the atom, one search alone can miss a far lower form. ", "Molecules and crystals passed our check of the changes between like cases, against measured or tabulated enthalpies, which include the vibrations that these energies lack. r²SCAN+rVV10's mean errors, with their shares of the enthalpies' mean size, were 0.17 eV (5%) for 19 sublimations of halides, 0.10 eV (9%) for 13 gaseous dimers and adducts, 0.31 eV (33%) for 9 gas reactions that each exchange two to four F for Cl (half of it from InF₃ alone) and 0.33 eV (35%) for 4 reactions that form gaseous acetylacetonates. In the first two groups its values mostly lie above the enthalpies. On r²SCAN+rVV10's structures the four shares were 4, 8, 50 and 52% in HSE06-D3(BJ); 11, 10, 39 and 46% in rev-vdW-DF2; 43, 42, 41 and 53% in RPBE; 4, 5, 35 and 24% in ωB97M-V.", "Energies are electronic ones, extrapolated to no smearing, with no zero-point, thermal or entropy terms and no spin–orbit coupling. They hold for this slab and coverage, and the slab's size wasn't varied for this case.", "These are differences between minima. No barrier was calculated, nor any decomposition of the ligands, and each gas is the one written molecule, though some would condense or form larger ones."], "doubts": ["Some of these results are doubtful; see the notes after them."], "values": [{"quantity": "energy to take up the last ligand from its acid", "definition": "[the starting surface] + Hhfac → [the surface with 1 hfac on its Hf atom and 1 F fewer] + HF", "eV": {"r²SCAN+rVV10": -0.7, "HSE06-D3(BJ)": -0.53, "rev-vdW-DF2": -0.25, "RPBE": 1.25, "ωB97M-V": -0.77}, "agreement": "The 4 methods with dispersion agree on the sign, and span 0.52 eV, or 74% of r²SCAN+rVV10's value. RPBE, without dispersion, has the opposite sign to r²SCAN+rVV10."}, {"quantity": "energy for the atom to leave with its ligands", "definition": "[the surface with 1 hfac on its Hf atom and 1 F fewer] → [the surface without its Hf atom and 4 F] + HfF₃(hfac)", "eV": {"r²SCAN+rVV10": 3.35, "HSE06-D3(BJ)": 3.01, "rev-vdW-DF2": 2.42, "RPBE": -0.02, "ωB97M-V": 3.46}, "agreement": "The 4 methods with dispersion agree on the sign, and span 1.04 eV, or 31% of r²SCAN+rVV10's value."}, {"quantity": "energy for the atom to leave as its plain halide", "definition": "[the starting surface] → [the surface without its Hf atom and 4 F] + HfF₄", "eV": {"r²SCAN+rVV10": 2.78, "HSE06-D3(BJ)": 2.59, "rev-vdW-DF2": 2.19, "RPBE": 1.03, "ωB97M-V": 2.87}, "agreement": "The 4 methods with dispersion agree on the sign, and span 0.68 eV, or 24% of r²SCAN+rVV10's value. RPBE, without dispersion, has the same sign as r²SCAN+rVV10."}, {"quantity": "energy of the whole removal from this site", "definition": "[the starting surface] + Hhfac → [the surface without its Hf atom and 4 F] + HfF₃(hfac) + HF", "eV": {"r²SCAN+rVV10": 2.65, "HSE06-D3(BJ)": 2.47, "rev-vdW-DF2": 2.18, "RPBE": 1.23, "ωB97M-V": 2.69}, "agreement": "The 4 methods with dispersion agree on the sign, and span 0.51 eV, or 19% of r²SCAN+rVV10's value. RPBE, without dispersion, has the same sign as r²SCAN+rVV10."}], "notes": ["With 1 hfac, 1 of the surface's own O has changed site. That state's energy includes this, on which the methods can differ much.", "With 1 hfac, the Hf atom has moved 6.3 Å from its place in the rebuilt surface."], "states": {"about": "All of these are r²SCAN+rVV10's, unless a key names another method. An atom's number is its place in the cell, and a bonded neighbour is any atom within about 1.3 times the sum of the covalent radii. A slab's gap and edges are those of the whole thin slab at its k-points, surface states and underside included, so they aren't the material's own. Where a molecule has no bound empty level, its LUMO is a state of its box. The dipole is the whole cell's, and is positive where its positive end is on top. Numbers differ from state to state. Positions are those of the reacting atom, its ligands and their bonded neighbours, or of the atoms around a vacancy, with the vacuum along +z.", "each": [{"state": "the starting surface", "formula": "Hf₃₆O₄₈F₄₈", "other_starts_relaxed_by_dft_lie_higher_by_eV": [0.22, 0.35, 0.62, 0.67, 0.68, 0.76, 0.77, 0.9, 1.19], "bonded_neighbours_Å": {"Hf112": "F127 1.88, F131 1.89, F95 1.89, F125 2.19, F130 2.20, F128 2.22"}, "bonds_that_tie_it_to_the_surface_Å": {"Hf112": [2.19, 2.2, 2.22]}, "bader_charges_e": {"Hf112": 2.85}, "gap_eV": {"r²SCAN+rVV10": 5.09, "HSE06-D3(BJ)": 6.27}, "band_edges_from_the_vacuum_eV": {"r²SCAN+rVV10": {"highest_filled": -9.91, "lowest_empty": -4.83}, "HSE06-D3(BJ)": {"highest_filled": -10.78, "lowest_empty": -4.51}}, "dipole_e_Å": -0.24, "positions_Å": "F95 0.26 -3.77 18.75; Hf112 -0.50 -2.18 18.07; F125 -1.22 -0.74 16.59; F127 -1.98 -1.86 19.19; F128 0.85 -2.43 16.33; F130 -1.84 -3.41 16.84; F131 0.70 -0.86 18.68"}, {"state": "the surface with 1 hfac on its Hf atom and 1 F fewer", "formula": "Hf₃₆C₅HO₅₀F₅₃", "other_starts_relaxed_by_dft_lie_higher_by_eV": [0.41, 0.5, 0.68, 0.73, 0.8, 1.69, 1.69, 1.69, 1.69], "bonded_neighbours_Å": {"Hf112": "F100 1.88, F131 2.11, F124 2.17, F122 2.17, F127 2.18, O144 2.09, O132 2.10"}, "bonds_that_tie_it_to_the_surface_Å": {"Hf112": [2.11, 2.17, 2.17, 2.18]}, "ligands'_bonds_to_metal_atoms_Å": ["hfac: O132–Hf112 2.10, O144–Hf112 2.09"], "rise_from_its_starting_place_Å": -0.4, "bader_charges_e": {"Hf112": 2.86, "O132": -1.21, "O144": -1.21, "sum over the ligands": -0.63}, "gap_eV": {"r²SCAN+rVV10": 3.43, "HSE06-D3(BJ)": 4.29}, "band_edges_from_the_vacuum_eV": {"r²SCAN+rVV10": {"highest_filled": -8.06, "lowest_empty": -4.63}, "HSE06-D3(BJ)": {"highest_filled": -8.58, "lowest_empty": -4.29}}, "dipole_e_Å": 0.11, "positions_Å": "F100 5.66 2.54 19.20; Hf112 6.35 1.69 17.67; F122 7.52 2.96 16.34; F124 5.06 3.07 16.62; F127 7.53 0.61 16.19; F131 4.79 0.49 16.93; O132 8.26 1.82 18.53; C133 9.10 0.94 18.88; C134 10.51 1.48 19.12; F135 10.92 2.16 18.04; F136 10.49 2.33 20.16; F137 11.39 0.51 19.38; C138 8.82 -0.41 19.09; C139 7.51 -0.85 19.01; C140 7.15 -2.29 19.37; F141 6.30 -2.30 20.41; F142 8.22 -3.01 19.70; F143 6.55 -2.88 18.33; O144 6.51 -0.15 18.65; H145 9.61 -1.09 19.37"}, {"state": "Hhfac", "formula": "C₅H₂O₂F₆", "bonded_neighbours_Å": {"H1": "O14 1.01"}, "bader_charges_e": {"H1": 0.65, "O14": -1.16}}, {"state": "HF", "formula": "HF", "bonded_neighbours_Å": {"H1": "F2 0.92"}, "bader_charges_e": {"H1": 0.72, "F2": -0.72}}, {"state": "the surface without its Hf atom and 4 F", "formula": "Hf₃₅O₄₈F₄₄", "other_starts_relaxed_by_dft_lie_higher_by_eV": [0.29, 0.32, 0.35, 0.35, 0.69, 0.93, 1.0, 1.0, 1.02, 1.18], "bonded_neighbours_Å": {"F124": "Hf105 1.89", "F126": "Hf111 1.89", "F121": "Hf103 1.89", "Hf105": "F124 1.89, F100 2.22, O93 2.11, O110 2.14, O88 2.18, O86 2.21, O80 2.23", "F123": "Hf106 1.90", "Hf112": "F127 1.87, F116 2.10, F99 2.22, F113 2.43, O85 2.05, O110 2.12, O88 2.14", "Hf106": "F123 1.90, F119 2.18, O89 2.10, O108 2.12, O85 2.14, O91 2.23, O79 2.27"}, "gap_eV": {"r²SCAN+rVV10": 5.04, "HSE06-D3(BJ)": 6.23}, "dipole_e_Å": -0.01, "positions_Å": "Hf105 -3.50 9.35 14.50; Hf106 2.61 13.06 14.53; Hf112 -0.61 10.79 15.18; F121 -6.46 10.78 16.63; F123 2.82 12.85 16.41; F124 -3.72 9.42 16.38; F126 -7.11 7.24 16.94"}, {"state": "HfF₃(hfac)", "formula": "HfC₅HO₂F₉", "other_starts_relaxed_by_dft_lie_higher_by_eV": [0.0], "bonded_neighbours_Å": {"Hf1": "F4 1.89, F3 1.89, F2 1.90, O17 2.11, O5 2.18"}, "bader_charges_e": {"Hf1": 2.79, "F2": -0.7, "F3": -0.69, "F4": -0.69, "O5": -1.22, "O17": -1.23}, "homo_lumo_gap_eV": {"r²SCAN+rVV10": 3.58, "HSE06-D3(BJ)": 4.43}, "positions_Å": "Hf1 10.04 11.25 8.16; F2 9.08 12.62 9.05; F3 9.76 11.74 6.36; F4 11.80 11.60 8.76; O5 10.71 9.30 7.46; C6 10.38 8.11 7.67; C7 11.19 7.07 6.89; F8 12.49 7.19 7.19; F9 11.04 7.28 5.58; F10 10.81 5.82 7.17; C11 9.35 7.70 8.52; C12 8.62 8.64 9.22; C13 7.49 8.21 10.16; F14 7.35 6.88 10.20; F15 7.75 8.64 11.40; F16 6.34 8.74 9.76; O17 8.78 9.90 9.17; H18 9.13 6.65 8.64"}, {"state": "HfF₄", "formula": "HfF₄", "bonded_neighbours_Å": {"Hf1": "F5 1.89, F2 1.89, F4 1.89, F3 1.89"}, "bader_charges_e": {"Hf1": 2.78, "F5": -0.69}}]}, "notes_on_the_results": {"doubts": ["In the surface with 1 hfac on its Hf atom and 1 F fewer, 4 atoms that lay over 6 Å from the site have moved by over 0.9 Å, so its energy includes a wider rearrangement, and may depend on the cell."]}, "run_times": ["r²SCAN+rVV10 relaxation in our DFT code, with the learned potential PET-MAD choosing the steps, 36 runs (127 to 145 atoms): 49 to 337 s each on 16 vCPUs (AMD EPYC, AMD EPYC 9755, Intel Xeon).", "r²SCAN+rVV10 single point in our DFT code, with a search for lower electronic states, 36 runs (127 to 145 atoms): 107 to 796 s each on 16 vCPUs (AMD EPYC, AMD EPYC 9755, Intel Xeon).", "search for low forms with the learned potential PET-MAD and D3(BJ), 9 runs (127 to 145 atoms): 1,210 to 7,821 s each on 16 vCPUs (AMD EPYC, Intel Xeon).", "search for low forms with the learned potential PET-MAD and D3(BJ), 2 runs (132 atoms): 2,645 to 3,143 s each on 32 vCPUs (AMD EPYC).", "rev-vdW-DF2 single point in our DFT code, with a search for lower electronic states, 4 runs (127 to 145 atoms): 71 to 180 s each on 16 vCPUs (AMD EPYC, AMD EPYC 9755).", "RPBE single point in our DFT code, with a search for lower electronic states, 4 runs (127 to 145 atoms): 51 to 181 s each on 16 vCPUs (AMD EPYC, AMD EPYC 9755).", "HSE06-D3(BJ) single point in our DFT code, with a search for lower electronic states, 4 runs (127 to 145 atoms): 23 to 27 s each on one H100.", "ωB97M-V single point in our DFT code, with a search for lower electronic states, 4 runs (127 to 145 atoms): 56 to 75 s each on one H100.", "search for a molecule's low forms with the learned potential OrbMol-v2, 4 runs (2 to 18 atoms): 16 to 82 s each on 8 vCPUs (AMD EPYC, Intel Xeon).", "r²SCAN+rVV10 relaxation of a molecule in our DFT code, with the learned potential OrbMol-v2 choosing the steps, 5 runs (2 to 18 atoms): 12 to 83 s each on 16 vCPUs (AMD EPYC).", "r²SCAN+rVV10 single point of a molecule in our DFT code, with a search for lower electronic states, 3 runs (15 to 18 atoms): 29 to 59 s each on 16 vCPUs (AMD EPYC).", "rev-vdW-DF2 single point of a molecule in our DFT code, with a search for lower electronic states, 2 runs (15 to 18 atoms): 20 to 29 s each on 16 vCPUs (AMD EPYC).", "RPBE single point of a molecule in our DFT code, with a search for lower electronic states, 2 runs (15 to 18 atoms): 13 to 22 s each on 16 vCPUs (AMD EPYC).", "HSE06-D3(BJ) single point of a molecule in our DFT code, with a search for lower electronic states, 3 runs (5 to 18 atoms): 11 to 19 s each on one H200.", "ωB97M-V single point of a molecule in our DFT code, with a search for lower electronic states, 2 runs (15 to 18 atoms): 22 to 31 s each on one H200.", "r²SCAN+rVV10 single point of a molecule in our DFT code, with a search for lower electronic states, 2 runs (2 to 5 atoms): 32 to 57 s each on 8 vCPUs (AMD EPYC).", "rev-vdW-DF2 single point of a molecule in our DFT code, with a search for lower electronic states, 2 runs (2 to 5 atoms): 18 to 22 s each on 8 vCPUs (AMD EPYC).", "RPBE single point of a molecule in our DFT code, with a search for lower electronic states, 2 runs (2 to 5 atoms): 9 to 11 s each on 8 vCPUs (AMD EPYC).", "HSE06-D3(BJ) single point of a molecule in our DFT code, with a search for lower electronic states (2 atoms): 19 s on 8 vCPUs (AMD EPYC).", "ωB97M-V single point of a molecule in our DFT code, with a search for lower electronic states (2 atoms): 66 s on 8 vCPUs (AMD EPYC).", "ωB97M-V single point of a molecule in our DFT code, with a search for lower electronic states (5 atoms): 17 s on one H100."]}